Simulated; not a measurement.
{"formula": "InVO4", "space_group": "C2/m", "property": "electronic permittivity and Born charges", "method": {"name": "HSE06 perturbation theory, with the ions held, on the structure from r²SCAN", "program": "dft", "known_error": "In our tests of HSE06 on 19 crystals without moments, the electronic permittivity was typically 2% from the measured one, and at worst 35% too low."}, "notes": ["The indices and the reflectance, at normal incidence, hold well below the gap and above the vibrations, and the polarisability is by Clausius and Mossotti's relation. A single permittivity is a mean over directions, and the single index and the reflectance follow from the mean electronic permittivity. The principal indices are listed lowest first, and the birefringence is their spread.", "Tensors have x along a and y in the plane of a and b, and a Born tensor is that of the atom at its site's listed position, with a row for each direction of the field. An element's sites are numbered in the structure's order.", "The structure's stability wasn't tested in HSE06.", "The remaining notes are on the crystal's structure and ground state.", "A real form can lie above another if it is made at high pressure or temperature. DFT can also misrank two forms, as r²SCAN puts rutile above anatase, and hcp Co above bcc.", "In our tests on thirteen oxides of pentavalent V, the gap in r²SCAN was from 13% narrower than the measured one to 30% wider, and more often wider."], "values": {"electronic_permittivity": 3.65, "refractive_index": 1.91, "principal_refractive_indices": [1.907, 1.909, 1.913], "birefringence": 0.006, "reflectance_below_the_gap": 0.098, "electronic_polarisability_Å3_per_formula_unit": 9.27, "electronic_permittivity_tensor": [[3.65, 0, -0.01], [0, 3.64, 0], [-0.01, 0, 3.65]], "born_charges_e": [{"site": "In1", "mean": 4.09, "tensor": [[3.75, 0, -0.12], [0, 4.36, 0], [0.29, 0, 4.16]]}, {"site": "In2", "mean": 4.16, "tensor": [[4.42, 0, 0.13], [0, 4.09, 0], [-0.06, 0, 3.97]]}, {"site": "V1", "mean": 3.92, "tensor": [[4.4, 0, -0.31], [0, 3.52, 0], [-0.29, 0, 3.84]]}, {"site": "V2", "mean": 3.87, "tensor": [[3.56, 0, 0.06], [0, 3.92, 0], [-0.07, 0, 4.13]]}, {"site": "O1", "mean": -2.48, "tensor": [[-3.16, 0, 0.9], [0, -1.88, 0], [0.89, 0, -2.39]]}, {"site": "O2", "mean": -1.91, "tensor": [[-1.01, 0, -0.37], [0, -0.86, 0], [-0.22, 0, -3.85]]}, {"site": "O3", "mean": -2.25, "tensor": [[-1.96, 0.92, 0.94], [0.89, -1.95, -0.72], [0.64, -0.66, -2.83]]}, {"site": "O4", "mean": -1.76, "tensor": [[-2.4, -1.24, -0.76], [-1.24, -1.79, -0.59], [-0.56, -0.42, -1.09]]}, {"site": "O5", "mean": -1.82, "tensor": [[-1.63, -1.26, -0.32], [-1.16, -2.83, -0.63], [-0.34, -0.65, -1.0]]}]}, "structure": {"cell": {"a": 10.306, "b": 9.429, "c": 7.058, "beta": 104.82}, "sites": [["In", "4g", 0, 0.1875, 0], ["In", "4i", 0.2112, 0, 0.3684], ["V", "4h", 0, 0.252, 0.5], ["V", "4i", 0.2732, 0, 0.905], ["O", "4i", 0.1412, 0, 0.0388], ["O", "4i", 0.2066, 0, 0.6622], ["O", "8j", 0.0479, 0.1553, 0.313], ["O", "8j", 0.1324, 0.3498, 0.6078], ["O", "8j", 0.1402, 0.3512, 0.027]], "relaxed_in": "r²SCAN", "starting_structure": "a calculated one from the Materials Project"}, "ground_state": {"method": "r²SCAN", "program": "dft", "energy_above_hull_meV_per_atom": 24, "magnetic_order": "none"}, "notes_on_the_results": {"notes": ["The remaining notes are on the crystal's structure and ground state.", "The crystal lies 24 meV per atom above another structure of this formula, a measured one (COD 2106117) in space group Cmcm."]}, "run_times": {"this_property": ["HSE06 single point (24 atoms, 8 k-points): 29 s on 16 vCPUs (AMD EPYC).", "HSE06 DFPT permittivity and Born charges with their ground state (24 atoms, 8 k-points): 3.5 min on 16 vCPUs (AMD EPYC).", "Together these used 63 vCPU-minutes."]}}